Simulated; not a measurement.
{"formula": "La2Ag6Ga3", "space_group": "P-62m", "property": "electric field gradients and quadrupole couplings", "method": {"name": "r²SCAN", "program": "dft", "known_error": "In our tests on 74 crystals, 83 quadrupole couplings of various elements lay typically 10% from the measured ones, and within 25% four times in five, though small ones can be far off."}, "notes": ["The gradients are for atoms at rest. Vzz is the tensor's principal value of largest size. A coupling is the size of eQVzz/h, for the isotope's tabulated quadrupole moment Q (Stone, IAEA, INDC(NDS)-0833, 2021). A site's number counts its element's sites in the structure's order."], "caution": "Some of these results are doubtful; see the notes after them.", "structure": {"cell": {"a": 7.837, "c": 4.43}, "sites": [["La", "2c", "1/3", "2/3", 0], ["Ag", "3f", 0.203, 0, 0], ["Ag", "3g", 0.7118, 0, 0.5], ["Ga", "3g", 0.3796, 0, 0.5]], "relaxed_in": "r²SCAN", "starting_structure": "a calculated one from the Alexandria database"}, "values": {"sites": {"La": {"Vzz_1e21_V_per_m2": -1.57, "asymmetry": 0.0, "isotope": "139La", "quadrupole_coupling_size_MHz": 7.8, "highest_NQR_line_MHz": 1.67}, "Ag1": {"Vzz_1e21_V_per_m2": 5.73, "asymmetry": 0.16}, "Ag2": {"Vzz_1e21_V_per_m2": -4.21, "asymmetry": 0.46}, "Ga": {"Vzz_1e21_V_per_m2": -1.79, "asymmetry": 0.43, "Vzz_axis": "along c", "isotope": "69Ga", "quadrupole_coupling_size_MHz": 7.41, "highest_NQR_line_MHz": 3.82}}}, "ground_state": {"method": "r²SCAN", "program": "dft", "energy_above_hull_meV_per_atom": 79, "magnetic_order": "none"}, "notes_on_the_results": {"notes": ["By Löwdin's projections, Ga's p orbital along the axis of Vzz holds 0.90 electrons, and the two across it 0.88 each on average. These counts move charge from anions to cations, so they compare only between sites with like neighbours, and to about 0.03 electron. In our tests an imbalance of under 0.2 electron followed the gradient poorly.", "At La, Ag1 and Ag2, a coarser mesh of k-points may change the gradient by up to a quarter, or by 0.04 × 10²¹ V/m² where it is small."]}, "run_times": {"this_property": ["r²SCAN single point with electric field gradients, 2 runs (11 atoms): 54 s (539 k-points) and 2.0 min (896 k-points) on 4 vCPUs (Intel Xeon).", "r²SCAN single point (11 atoms, 539 k-points): 81 s on 4 vCPUs (Intel Xeon).", "Together these used 17 vCPU-minutes."]}}